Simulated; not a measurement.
{"formula": "Na2Mg5(PO4)4", "space_group": "P-1", "property": "band gap under pressure", "method": {"name": "r²SCAN, from cells of slightly less and more volume with the shape and atoms relaxed, at 0 K", "program": "dft", "known_error": "In our tests of r²SCAN on nine mostly stiff crystals without moments, the gap's dE/d ln V was on average 1.0 eV from the measured one and its dE/dP 7 meV per GPa, though a soft crystal's error per GPa can be many times that."}, "notes": ["The remaining notes are on the crystal's structure and ground state.", "The gap in r²SCAN is typically 20 to 30% too narrow, by our tests."], "values": {"gap_slope_with_pressure_meV_per_GPa": 72.0, "gap_slope_with_log_volume_eV": -6.05, "least_direct_gap_slope_with_log_volume_eV": -6.23, "hydrostatic_bulk_modulus_GPa": 83.9}, "structure": {"cell": {"a": 5.16, "b": 7.915, "c": 8.103, "alpha": 110.57, "beta": 90.43, "gamma": 101.9}, "sites": [["Na", "2i", 0.4355, 0.9646, 0.704], ["Mg", "1a", 0, 0, 0], ["Mg", "2i", 0.0931, 0.2547, 0.7802], ["Mg", "2i", 0.3631, 0.5924, 0.3277], ["P", "2i", 0.1321, 0.2116, 0.4302], ["P", "2i", 0.3817, 0.6982, 0.9708], ["O", "2i", 0.0679, 0.0289, 0.2667], ["O", "2i", 0.1138, 0.754, 0.4684], ["O", "2i", 0.2426, 0.6736, 0.134], ["O", "2i", 0.2587, 0.8303, 0.9145], ["O", "2i", 0.2661, 0.3693, 0.3768], ["O", "2i", 0.3181, 0.2171, 0.9683], ["O", "2i", 0.328, 0.1844, 0.5627], ["O", "2i", 0.3429, 0.5068, 0.8242]], "relaxed_in": "r²SCAN", "starting_structure": "a measured one from the Crystallography Open Database"}, "ground_state": {"method": "r²SCAN", "program": "dft", "energy_above_hull_meV_per_atom": 0, "band_gap_eV": 5.9, "magnetic_order": "none"}, "notes_on_the_results": {"notes": ["With 2% less and more volume (steps of 0.02 in ln V), and the shape and atoms relaxed, the pressure changes by +1.76 and −1.60 GPa, which is a bulk modulus of 83.9 GPa. Each 1% of volume changes a by 0.36%, b by 0.27% and c by 0.47%, and the angles too.", "The r²SCAN gap changes by +123 meV when squeezed and by −119 meV when stretched, so dE/d ln V is −6.05 eV and dE/dP is 72.0 meV per GPa.", "The least direct gap changes by +128 meV when squeezed and by −122 meV when stretched, so its dE/d ln V is −6.23 eV and its dE/dP is 74.3 meV per GPa."]}, "run_times": {"this_property": ["r²SCAN relaxation in a fixed cell, 11 runs (27 atoms, 140 k-points): from 22 s (2 steps) to 46 s (5 steps) on 16 vCPUs (AMD EPYC), summing to 6.4 min.", "r²SCAN single point with band energies, 3 runs (27 atoms, 36 k-points, bands at 82 k-points): 9 to 13 s each on 16 vCPUs (AMD EPYC), summing to 35 s.", "Together these used 1.9 vCPU-hours."]}}